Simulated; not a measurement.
{"formula": "Li5BiO5", "space_group": "C2/m", "property": "infrared spectrum", "method": {"name": "r²SCAN, from the harmonic vibrations at Γ and the Born charges", "program": "dft", "known_error": "In our tests of r²SCAN on 200 measured infrared and Raman lines of 41 crystals, half of the frequencies were within 1.6% and nine in ten within 7%, soft ones worst, but no intensity was compared with a measurement."}, "notes": ["By symmetry, the optical modes are 8Ag + 4Bg, seen in Raman spectra alone; and 6Au + 12Bu, seen in infrared spectra alone.", "Only a few kinds of bond are examined in naming a mode's motion, so it may also stretch others.", "The lines are at their harmonic, transverse frequencies. Stability away from Γ wasn't calculated. Intensities are areas, averaged over directions and for a mole of the formula as it's written. A relative one has the largest as 100, and is null where symmetry forbids the line. Brackets give the direction of the field that is absorbed. Only the main shares of the kinetic energy are given.", "The values leave out spin–orbit coupling.", "The remaining notes are on the crystal's structure and ground state.", "The gap in r²SCAN is typically 20 to 30% too narrow, by our tests."], "caution": "Some of these results are doubtful; see the notes after them.", "structure": {"cell": {"a": 9.83, "b": 4.196, "c": 5.944, "beta": 109.45}, "sites": [["Li", "2a", 0, 0, 0], ["Li", "4i", 0.2878, 0, 0.1564], ["Li", "4i", 0.3111, 0, 0.64], ["Bi", "2c", 0, 0, 0.5], ["O", "2d", 0, 0.5, 0.5], ["O", "4i", 0.1492, 0, 0.3212], ["O", "4i", 0.1642, 0, 0.8259]], "relaxed_in": "r²SCAN", "starting_structure": "a calculated one from the Materials Project"}, "values": {"infrared_active_lines": 18, "strongest_line_cm-1": 568, "its_intensity_km_per_mol": 954, "total_intensity_km_per_mol": 6660, "highest_polar_longitudinal_frequency_cm-1": 751, "lines": [{"frequency_cm-1": 117, "symmetry": "Bu (⊥ b)", "relative_intensity": 22, "raman_active": false, "kinetic_energy": "O 67%, Li 33%"}, {"frequency_cm-1": 137, "symmetry": "Bu (⊥ b)", "relative_intensity": 28, "raman_active": false, "kinetic_energy": "O 73%, Li 20%"}, {"frequency_cm-1": 176, "symmetry": "Bu (⊥ b)", "relative_intensity": 54, "raman_active": false, "kinetic_energy": "O 49%, Li 44%", "motion": "stretches Li–O"}, {"frequency_cm-1": 186, "symmetry": "Au (∥ b)", "relative_intensity": 38, "raman_active": false, "kinetic_energy": "O 50%, Bi 26%, Li 24%"}, {"frequency_cm-1": 203, "symmetry": "Ag", "relative_intensity": null, "raman_active": true, "kinetic_energy": "O 97%"}, {"frequency_cm-1": 224, "symmetry": "Au (∥ b)", "relative_intensity": 45, "raman_active": false, "kinetic_energy": "Li 53%, O 45%", "motion": "stretches Li–O"}, {"frequency_cm-1": 235, "symmetry": "Au (∥ b)", "relative_intensity": 41, "raman_active": false, "kinetic_energy": "O 54%, Li 44%", "motion": "stretches Li–O"}, {"frequency_cm-1": 256, "symmetry": "Bu (⊥ b)", "relative_intensity": 14, "raman_active": false, "kinetic_energy": "O 58%, Li 22%, Bi 20%"}, {"frequency_cm-1": 256, "symmetry": "Bg", "relative_intensity": null, "raman_active": true, "kinetic_energy": "O 87%", "motion": "stretches Li–O"}, {"frequency_cm-1": 264, "symmetry": "Bu (⊥ b)", "relative_intensity": 12, "raman_active": false, "kinetic_energy": "Li 53%, O 37%"}, {"frequency_cm-1": 279, "symmetry": "Bg", "relative_intensity": null, "raman_active": true, "kinetic_energy": "O 81%, Li 19%", "motion": "stretches Li–O"}, {"frequency_cm-1": 306, "symmetry": "Au (∥ b)", "relative_intensity": 36, "raman_active": false, "kinetic_energy": "Li 80%, O 19%"}, {"frequency_cm-1": 312, "symmetry": "Ag", "relative_intensity": null, "raman_active": true, "kinetic_energy": "Li 97%", "motion": "stretches Li–O"}, {"frequency_cm-1": 321, "symmetry": "Bg", "relative_intensity": null, "raman_active": true, "kinetic_energy": "Li 87%"}, {"frequency_cm-1": 321, "symmetry": "Bu (⊥ b)", "relative_intensity": 40, "raman_active": false, "kinetic_energy": "Li 67%, O 32%", "motion": "stretches Li–O"}, {"frequency_cm-1": 335, "symmetry": "Au (∥ b)", "relative_intensity": 13, "raman_active": false, "kinetic_energy": "Li 88%"}, {"frequency_cm-1": 381, "symmetry": "Ag", "relative_intensity": null, "raman_active": true, "kinetic_energy": "Li 92%"}, {"frequency_cm-1": 398, "symmetry": "Ag", "relative_intensity": null, "raman_active": true, "kinetic_energy": "O 51%, Li 49%", "motion": "stretches Li–O"}, {"frequency_cm-1": 411, "symmetry": "Ag", "relative_intensity": null, "raman_active": true, "kinetic_energy": "Li 74%, O 26%"}, {"frequency_cm-1": 427, "symmetry": "Bg", "relative_intensity": null, "raman_active": true, "kinetic_energy": "Li 81%, O 19%"}, {"frequency_cm-1": 435, "symmetry": "Bu (⊥ b)", "relative_intensity": 55, "raman_active": false, "kinetic_energy": "Li 70%, O 28%", "motion": "stretches Li–O"}, {"frequency_cm-1": 443, "symmetry": "Bu (⊥ b)", "relative_intensity": 3, "raman_active": false, "kinetic_energy": "Li 74%"}, {"frequency_cm-1": 464, "symmetry": "Bu (⊥ b)", "relative_intensity": 22, "raman_active": false, "kinetic_energy": "Li 85%", "motion": "stretches Li–O"}, {"frequency_cm-1": 477, "symmetry": "Ag", "relative_intensity": null, "raman_active": true, "kinetic_energy": "Li 76%, O 24%"}, {"frequency_cm-1": 520, "symmetry": "Bu (⊥ b)", "relative_intensity": 30, "raman_active": false, "kinetic_energy": "Li 95%", "motion": "stretches Li–O"}, {"frequency_cm-1": 538, "symmetry": "Ag", "relative_intensity": null, "raman_active": true, "kinetic_energy": "O 95%"}, {"frequency_cm-1": 568, "symmetry": "Bu (⊥ b)", "relative_intensity": 100, "raman_active": false, "kinetic_energy": "O 86%"}, {"frequency_cm-1": 603, "symmetry": "Bu (⊥ b)", "relative_intensity": 59, "raman_active": false, "kinetic_energy": "O 89%"}, {"frequency_cm-1": 638, "symmetry": "Au (∥ b)", "relative_intensity": 88, "raman_active": false, "kinetic_energy": "O 97%"}, {"frequency_cm-1": 647, "symmetry": "Ag", "relative_intensity": null, "raman_active": true, "kinetic_energy": "O 96%"}]}, "ground_state": {"method": "r²SCAN", "program": "dft", "energy_above_hull_meV_per_atom": 0, "magnetic_order": "none"}, "notes_on_the_results": {"notes": ["The second strongest line, at 638 cm⁻¹, is 88% as strong as the strongest, so a small error could make them change places.", "The Born charges, as means over directions and each element's atoms, are 1.05 for Li, 4.46 for Bi and −1.95 for O. A line's dipole needn't follow from the mean Born charges, since their principal values run from 0.67 to 1.50 for Li, from 3.55 to 5.69 for Bi and from −4.08 to −1.06 for O.", "The remaining notes are on the crystal's structure and ground state.", "The crystal's relaxation began in space group Cm with 11 atoms in the primitive cell, and ended within 0.03 Å of the higher symmetry of space group C2/m."]}, "run_times": {"this_property": ["r²SCAN DFPT Γ-point phonons, permittivity and Born charges with their ground state (11 atoms, 135 k-points, further k-points of its own for the field's response): 23 s on 16 vCPUs (AMD EPYC)."]}}